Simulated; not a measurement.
{"material": "C2/c Cu₆Sn₅(100) on Pm-3m Ti₃AlC(110)", "family": "joints between two conductors", "design": {"substrate": "Ti3AlC", "film": "Cu6Sn5", "fit": 1}, "method": "One abrupt interface between two stoichiometric slabs in vacuum, at 0 K, with the film strained to the substrate. Indices are on the axes of each space group's standard setting. Each crystal was relaxed beforehand in r²SCAN+rVV10 in VASP. The learned potential PET-MAD ranked its faces and endings, and with D3 chose the arrangement, and but for magnetic metals and some other magnets set the film's thinning and inner displacements and each slab's far face, which DFT holds as they are. r²SCAN+rVV10 in our DFT code (PAW, 480 eV, dipole correction) relaxed up to 6 Å on each side of the interface, and the same atoms of each slab alone, for up to three pairs of endings. The values are those of the pair with the highest work of separation less the cost of its two cuts, which is the potential's less what the bare slabs gain in DFT.", "check_against_measurements": {"summary": "The works were compared with published values for 30 pairs. The 6 pairs of solid elements, whose values rest on estimated surface energies, were 0.27 J/m² off (root mean square), but the 24 of a metal on a carbide, nitride or boride, mostly measured as liquid drops and then raised by 28% (the median by which the solid metals' calculated surface energies exceed their liquids' measured surface tensions), were 1.3 J/m² too high on average, and their differences hardly beat predicting none (1.15 against 1.26 J/m²). The work functions of 41 faces, nearly all of elements, were 0.31 eV off, and 0.11 eV too low on average. Works between other compounds, and the distance, are unchecked. About a fifth of the library was added after this comparison: most of its magnets, ordered alloys and semimetals, every crystal of over 24 atoms, and those with Pr, Nd or a noble gas.", "properties": {"work of separation": {"bar": "missed, with an error in a change of 1.18 J/m², against a bar of 0.45 and 1.44 for predicting no change", "least_change_taken_as_resolved": "1.45 J/m²"}, "contact potential": {"bar": "missed, with an error in a change of 0.41 eV, against a bar of 0.30 and 0.82 for predicting no change", "least_change_taken_as_resolved": "0.45 eV"}}}, "warnings": ["Nothing tests whether the two crystals would react, or whether this interface could be grown. Other faces, endings or oxygen contents can give very different values."], "caution": "Some of these results are doubtful; see the notes after them.", "substrate": {"formula": "Ti3AlC", "space_group": "Pm-3m", "lattice_lengths_A": [4.163, 4.163, 4.163], "face": "(110)", "cells_in_the_ending": 1, "outer_planes_before_relaxing": "Ti₂, TiAlC at 1.5 Å, Ti₂ at 2.9 Å", "bare_work_function_eV": 3.31}, "film": {"formula": "Cu6Sn5", "space_group": "C2/c", "lattice_lengths_A": [10.944, 7.237, 9.824], "face": "(100)", "cells_in_the_ending": 1, "outer_planes_before_relaxing": "Cu₂Sn₂, Cu₂Sn₂ at 1.1 Å, Cu₂Sn₂ at 2.2 Å", "note": "The lattice lengths are the unstrained crystal's, and the bare levels the strained film's.", "bare_work_function_eV": 4.37}, "fit": "1 cell of Cu₆Sn₅(100) on 3 of Ti₃AlC(110), with [010] along [1-11], in 73.5 Å² and 126 atoms; the film is strained by +3.8% and −0.4% in the plane and −1.3% along its normal", "values": {"work_of_separation_J_per_m2": 3.56, "shortest_distance_across_A": 2.42, "contact_potential_eV": 1.06}, "standard_errors": {"work_of_separation_J_per_m2": 0.11, "contact_potential_eV": 0.13, "shortest_distance_across_A": 0.06}, "definitions": {"work_of_separation_J_per_m2": "The energy to part the interface into two relaxed slabs, with the film still strained.", "shortest_distance_across_A": "The shortest distance between an atom of the substrate and one of the film.", "contact_potential_eV": "The film's work function less the substrate's, on the bare faces that join.", "standard_errors": "Rough allowances for tied endings, a field in a slab, charge in r²SCAN's bands or a semimetal's gap on the k-mesh. They aren't statistical, and leave out the method's own error."}, "search": ["the learned potential PET-MAD, with D3's dispersion, relaxed 96 placings of 9 pairs of endings, and has a work of separation of 3.65 J/m² for this one", "Ti₃AlC ends, before relaxing and in one cell of its face, in Ti₂, TiAlC at 1.5 Å, Ti₂ at 2.9 Å", "Cu₆Sn₅ ends, before relaxing and in one cell of its face, in Cu₂Sn₂, Cu₂Sn₂ at 1.1 Å, Cu₂Sn₂ at 2.2 Å"], "other_endings": ["in the same DFT with Cu₆Sn₅ ending in Cu₂Sn₂, Cu₂Sn₂ at 1.2 Å, Cu₄Sn₂ at 2.3 Å, which ranks 0.05 J/m² behind: contact potential +1.31 eV and work of separation 3.54 J/m² (its joined cell's furthest atom, of Sn, moved 1.79 Å; less sure, for a rearranged joined cell)", "in the same DFT with Cu₆Sn₅ ending in Cu₂Sn₂, Cu₄Sn₂ at 1.2 Å, Cu₂Sn₂ at 2.3 Å, which ranks 0.23 J/m² behind: contact potential +1.26 eV and work of separation 3.35 J/m² (its joined cell's furthest atom, of Cu, moved 2.50 Å; less sure, for a rearranged joined cell and a rearranged bare slab)", "another pair of endings ties with the first, in this ranking or in the potential's alone, so its values could have come first"], "bonding": "shortest distance across 2.42 Å (Cu–Al, the film's atom first); contacts within 1.17 times their covalent radii and 0.7 Å of both atoms' shortest: Cu–Al 1.4 per nm² at 2.42 Å, Cu–Ti 23.1 per nm² at 2.62–3.29 Å, Sn–Ti 24.5 per nm² at 2.74–3.30 Å", "structure": {"cell_A": [[4.163, 5.887, 0.0], [-8.326, 5.887, 0.0], [0.0, 0.0, 40.32]], "symbols": "Ti Al C Ti Ti Ti Al C Ti Ti Ti Al C Ti Ti Ti Al C Ti Ti Ti Al C Ti Ti Ti Al C Ti Ti Ti Al C Ti Ti Ti Al C Ti Ti Ti Al C Ti Ti Ti Al C Ti Ti Ti Al C Ti Ti Ti Al C Ti Ti Sn Sn Cu Cu Cu Cu Cu Cu Sn Sn Cu Cu Sn Sn Cu Cu Sn Sn Sn Sn Cu Cu Sn Sn Cu Cu Cu Cu Cu Cu Sn Sn Cu Cu Sn Sn Cu Cu Sn Sn Sn Sn Cu Cu Sn Sn Cu Cu Cu Cu Cu Cu Sn Sn Cu Cu Sn Sn Cu Cu Sn Sn Sn Sn Cu Cu", "substrate_atoms": 60, "positions_from_the_learned_potential_A": [[-4.16, 8.83, 6.86], [-4.16, 5.89, 7.19], [-2.08, 8.83, 7.02], [-2.08, 7.32, 8.36], [-6.24, 4.45, 8.36], [-4.16, 5.88, 9.97], [-4.16, 8.83, 9.87], [-2.08, 5.89, 9.9], [-2.08, 10.3, 11.36], [-2.08, 7.36, 11.37], [-4.16, 8.83, 12.81], [-4.16, 5.88, 12.83], [-2.08, 8.83, 12.83], [-2.07, 7.34, 14.29], [-2.04, 10.27, 14.33], [-4.16, 5.9, 15.69], [-4.16, 8.85, 15.7], [-2.08, 5.87, 15.78], [-6.16, 4.44, 17.21], [-2.05, 7.4, 17.17], [-0.0, 2.94, 6.86], [-0.0, 0.0, 7.19], [-6.24, 8.83, 7.02], [-6.24, 7.32, 8.36], [2.08, 4.45, 8.36], [-4.16, 11.77, 9.97], [-0.0, 2.94, 9.87], [-6.24, 5.89, 9.9], [2.08, 4.41, 11.36], [-6.24, 7.36, 11.37], [-0.0, 2.93, 12.8], [-4.17, 11.77, 12.83], [2.08, 2.95, 12.82], [-6.25, 7.35, 14.27], [2.06, 4.39, 14.33], [-4.16, 11.77, 15.67], [-0.02, 2.96, 15.76], [-6.24, 5.9, 15.75], [2.05, 4.47, 17.23], [-6.29, 7.44, 17.14], [-0.0, 8.83, 6.86], [-0.0, 5.89, 7.19], [-2.08, 2.94, 7.02], [2.08, 7.32, 8.36], [-2.08, 4.45, 8.36], [0.0, 5.88, 9.97], [-0.0, 8.83, 9.87], [2.08, 5.89, 9.9], [-2.08, 4.41, 11.36], [-2.08, 1.47, 11.37], [0.0, 8.82, 12.79], [-0.0, 5.88, 12.84], [-2.08, 2.94, 12.83], [2.08, 7.36, 14.29], [-2.08, 4.37, 14.34], [-0.01, 5.89, 15.7], [-4.15, 2.95, 15.73], [2.07, 5.91, 15.76], [-2.11, 4.49, 17.34], [-2.11, 1.49, 17.22], [0.39, 4.0, 33.46], [-2.66, 8.52, 33.46], [-1.3, 6.27, 33.1], [-5.35, 9.36, 33.11], [-5.02, 4.36, 32.2], [-0.64, 1.73, 32.2], [-3.39, 10.72, 32.18], [-1.93, 3.96, 32.18], [-6.2, 7.03, 32.37], [0.62, 7.84, 32.37], [-4.2, 8.56, 31.11], [-0.16, 5.44, 31.11], [2.47, 5.27, 31.27], [-3.17, 6.14, 31.27], [-3.64, 3.61, 30.21], [-7.8, 6.56, 30.21], [-2.2, 9.97, 29.92], [-0.83, 3.09, 29.92], [-0.5, 7.2, 29.25], [-5.98, 8.29, 29.25], [-3.18, 7.66, 29.0], [1.03, 4.78, 29.0], [3.16, 6.23, 28.07], [-3.84, 5.18, 28.07], [-2.66, 2.72, 28.03], [-6.63, 5.93, 28.03], [-2.03, 6.89, 26.94], [2.14, 3.95, 26.94], [-4.8, 7.39, 26.94], [0.74, 6.39, 26.95], [-3.29, 9.52, 26.94], [-0.76, 4.26, 26.94], [-5.55, 5.18, 25.86], [-1.59, 1.96, 25.86], [1.12, 1.67, 25.82], [-0.21, 8.61, 25.81], [-0.87, 6.05, 24.88], [-5.01, 9.03, 24.88], [-3.55, 6.61, 24.66], [1.89, 5.48, 24.66], [-1.9, 3.74, 23.88], [-3.17, 10.76, 23.88], [-4.57, 4.3, 23.67], [-0.43, 1.32, 23.67], [1.74, 2.77, 22.75], [-1.11, 7.6, 22.64], [0.11, 5.18, 22.68], [-3.85, 8.33, 22.7], [-3.47, 3.5, 21.57], [-7.7, 6.35, 21.54], [-2.04, 9.84, 21.76], [-0.53, 3.0, 21.62], [-4.57, 6.06, 21.63], [1.92, 6.87, 21.79], [-2.46, 8.44, 19.77], [1.89, 5.58, 19.62], [-4.6, 9.8, 20.63], [-1.66, 5.36, 20.45], [-2.02, 2.63, 19.73], [-6.22, 5.29, 19.77], [-0.11, 8.72, 18.76], [0.31, 3.2, 18.95], [0.02, 0.13, 18.53], [-4.14, 6.28, 18.63], [-0.1, 5.97, 18.34], [-4.2, 8.96, 18.12]], "relaxed_positions_A": [[-4.16, 8.83, 6.86], [-4.16, 5.89, 7.19], [-2.08, 8.83, 7.02], [-2.08, 7.32, 8.36], [-6.24, 4.45, 8.36], [-4.16, 5.88, 9.97], [-4.16, 8.83, 9.87], [-2.08, 5.89, 9.9], [-2.08, 10.3, 11.36], [-2.08, 7.36, 11.37], [-4.16, 8.82, 12.82], [-4.16, 5.88, 12.83], [-2.08, 8.83, 12.84], [-2.06, 7.33, 14.3], [-2.04, 10.29, 14.32], [-4.17, 5.9, 15.7], [-4.16, 8.83, 15.72], [-2.09, 5.86, 15.81], [-6.09, 4.41, 17.27], [-2.01, 7.38, 17.23], [-0.0, 2.94, 6.86], [-0.0, 0.0, 7.19], [-6.24, 8.83, 7.02], [-6.24, 7.32, 8.36], [2.08, 4.45, 8.36], [-4.16, 11.77, 9.97], [-0.0, 2.94, 9.87], [-6.24, 5.89, 9.9], [2.08, 4.41, 11.36], [-6.24, 7.36, 11.37], [-0.01, 2.92, 12.8], [-4.17, 11.76, 12.83], [2.08, 2.94, 12.83], [-6.26, 7.33, 14.28], [2.05, 4.39, 14.32], [-4.17, 11.77, 15.66], [-0.03, 2.95, 15.77], [-6.25, 5.88, 15.8], [2.05, 4.42, 17.23], [-6.31, 7.43, 17.18], [-0.0, 8.83, 6.86], [-0.0, 5.89, 7.19], [-2.08, 2.94, 7.02], [2.08, 7.32, 8.36], [-2.08, 4.45, 8.36], [0.0, 5.88, 9.97], [-0.0, 8.83, 9.87], [2.08, 5.89, 9.9], [-2.08, 4.41, 11.36], [-2.08, 1.47, 11.37], [0.0, 8.82, 12.79], [-0.01, 5.87, 12.83], [-2.09, 2.95, 12.83], [2.06, 7.33, 14.28], [-2.1, 4.39, 14.33], [-0.01, 5.86, 15.71], [-4.15, 2.95, 15.74], [2.07, 5.89, 15.78], [-2.15, 4.44, 17.36], [-2.12, 1.48, 17.23], [0.41, 4.0, 33.52], [-2.64, 8.52, 33.52], [-1.29, 6.26, 33.16], [-5.34, 9.36, 33.17], [-5.01, 4.36, 32.26], [-0.62, 1.73, 32.26], [-3.38, 10.72, 32.24], [-1.92, 3.96, 32.24], [-6.18, 7.02, 32.43], [0.63, 7.84, 32.43], [-4.19, 8.56, 31.17], [-0.14, 5.44, 31.17], [2.48, 5.27, 31.33], [-3.16, 6.13, 31.33], [-3.63, 3.61, 30.27], [-7.79, 6.56, 30.27], [-2.19, 9.97, 29.98], [-0.81, 3.09, 29.98], [-0.49, 7.2, 29.31], [-5.96, 8.29, 29.31], [-3.17, 7.65, 29.06], [1.04, 4.78, 29.06], [3.17, 6.22, 28.13], [-3.83, 5.17, 28.13], [-2.65, 2.72, 28.09], [-6.61, 5.93, 28.09], [-2.01, 6.89, 27.0], [2.15, 3.94, 27.0], [-4.78, 7.39, 27.0], [0.75, 6.39, 27.0], [-3.28, 9.52, 27.0], [-0.75, 4.26, 27.0], [-5.54, 5.17, 25.91], [-1.58, 1.96, 25.91], [1.13, 1.67, 25.87], [-0.2, 8.61, 25.87], [-0.86, 6.05, 24.94], [-5.0, 9.03, 24.93], [-3.53, 6.6, 24.72], [1.9, 5.47, 24.72], [-1.88, 3.74, 23.94], [-3.15, 10.76, 23.94], [-4.55, 4.3, 23.72], [-0.41, 1.31, 23.73], [1.78, 2.82, 22.79], [-1.08, 7.62, 22.68], [0.1, 5.19, 22.76], [-3.83, 8.35, 22.75], [-3.45, 3.5, 21.6], [-7.6, 6.42, 21.65], [-2.01, 9.89, 21.79], [-0.51, 2.99, 21.7], [-4.53, 6.08, 21.67], [1.95, 6.84, 21.85], [-2.42, 8.67, 19.7], [1.91, 5.65, 19.61], [-4.55, 9.88, 20.66], [-1.6, 5.3, 20.5], [-1.96, 2.58, 19.76], [-6.26, 5.43, 19.8], [-0.05, 8.64, 18.81], [0.34, 3.25, 19.02], [0.01, 0.14, 18.49], [-4.13, 6.23, 18.61], [-0.09, 5.92, 18.33], [-4.22, 8.91, 18.14]], "largest_force_eV_per_A": 0.057}, "notes_on_the_results": {"warnings": ["The joined cell has rearranged, moving an atom of Sn in Cu₆Sn₅ by 3.3 Å, and another search could end elsewhere.", "Alone, the slab of Cu₆Sn₅ has rearranged, moving an atom of Sn by 3.7 Å. Its bare levels are that slab's, and the work is measured against it."]}, "run_times": ["structure search with the learned potential PET-MAD and D3 (126 atoms): 541 s on 16 vCPUs (AMD EPYC).", "r²SCAN+rVV10 relaxation of a slab in our DFT code, 7 runs (60 to 126 atoms): 30 to 599 s each on 16 vCPUs (AMD EPYC, Intel Xeon).", "r²SCAN+rVV10 single point of a slab in our DFT code, 3 runs (126 atoms): 204 to 286 s each on 60 vCPUs (AMD EPYC).", "r²SCAN+rVV10 single point of a slab in our DFT code, 4 runs (60 to 66 atoms): 52 to 266 s each on 16 vCPUs (AMD EPYC, Intel Xeon)."]}